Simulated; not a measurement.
{"material": "amorphous HfTiO₄ on Ge", "family": "amorphous insulators on silicon, germanium and other cubic channels", "design": {"channel": "Ge", "host": "Ti", "guest": "Hf", "share": 0.5, "nitrogen": 0}, "what": "one cell of amorphous HfTiO₄", "formula": "Hf17Ti17O68", "method": "Quenched from the melt with the learned potential PET-MAD, which also gave the vibrations, and relaxed with its cell in r²SCAN (our DFT code). The gap with vibrations is from one snapshot, so its difference from the gap at rest is noisy. A gap is at Γ. It passes over one filled level for every 20 anions, and up to as many empty ones that are spread over fewer than ten atoms. The optical permittivity is from r²SCAN in VASP.", "check_against_measurements": {"summary": "This method failed its check, against internal photoemission from one group on 12 channels and photoemission from seven groups on silicon. Between channels, a change in the insulator's conduction edge over the channel's valence edge was 0.68 eV off (root mean square), where 0.5 was allowed and predicting no change gives 0.70. A change of insulator was 0.69 eV off for electrons, against 0.64, and 0.87 for holes, against 0.92. Without silica, both were about twice as far off as predicting no change. Against internal photoemission, the conduction edges of insulators other than silica lay 0.5 eV too low on silicon, on average, and 0.5 eV too high on germanium. Barriers for holes were 0.7 eV too high on average, and Al₂O₃'s and HfO₂'s on silicon 0.9 to 2.3 eV too high. Nine of the alloy channels weren't compared, SiGe among them. The channel's gap, which the barrier for electrons subtracts, is unchecked, as are the density, the permittivity and the bonds.", "properties": {}}, "caveats": ["By our own rule, a cell is partly crystallised if its cations' strongest Bragg peak is over half a perfect crystal's. Glassy ones have 0.15 to 0.4 of it, and some lie between.", "The hybrid's gaps of these glasses can miss those of real films by about 2 eV either way. Silica's is 9.9 eV against a measured 8.9 (Afanas'ev and Stesmans, 2000)."], "quench_ps": 13.8, "partly_crystallised": false, "density_g_cm3": 6.104, "optical_permittivity_zz": 4.326, "gap_ev": {"r2scan": 3.407, "hse06": 4.622, "dielectric_dependent_pbe0": 5.206, "dielectric_dependent_pbe0_with_vibrations": 5.107}, "cations": {"Hf": {"anions_around": 6.412, "median_bond_angstrom": 2.108}, "Ti": {"anions_around": 5.471, "median_bond_angstrom": 1.937}}, "largest_force_left_ev_angstrom": 0.071, "structure_from_learned_potential": {"lattice_angstrom": [[11.059, 0.0, 0.0], [0.0, 11.059, 0.0], [0.0, 0.0, 11.059]], "sites_fractional": [["Hf", 0.0498, 0.4569, 0.4066], ["Hf", 0.6937, 0.9983, 0.9013], ["O", 0.4186, 0.5288, 0.5036], ["O", 0.248, 0.6749, 0.6618], ["Ti", 0.8608, 0.1281, 0.712], ["O", 0.9687, 0.8068, 0.3117], ["O", 0.4397, 0.594, 0.7939], ["Ti", 0.1863, 0.4643, 0.1951], ["O", 0.6036, 0.316, 0.1061], ["O", 0.6164, 0.8691, 0.0325], ["Hf", 0.3964, 0.3745, 0.4024], ["O", 0.8802, 0.0748, 0.8774], ["O", 0.333, 0.0603, 0.148], ["Ti", 0.8961, 0.4224, 0.6194], ["Ti", 0.9725, 0.8454, 0.6168], ["Hf", 0.7675, 0.2335, 0.1467], ["O", 0.8505, 0.7758, 0.5435], ["O", 0.2105, 0.6907, 0.9124], ["O", 0.289, 0.9883, 0.6152], ["O", 0.7968, 0.5574, 0.261], ["Hf", 0.5254, 0.7458, 0.3908], ["O", 0.4959, 0.7507, 0.5852], ["O", 0.999, 0.0702, 0.3827], ["O", 0.9545, 0.0056, 0.6514], ["O", 0.0514, 0.7541, 0.73], ["O", 0.5498, 0.4445, 0.3142], ["O", 0.1527, 0.1745, 0.6017], ["O", 0.2135, 0.3881, 0.3571], ["Hf", 0.2414, 0.9257, 0.0702], ["O", 0.3382, 0.3245, 0.5672], ["Ti", 0.1015, 0.5828, 0.6608], ["Ti", 0.4027, 0.6233, 0.6341], ["O", 0.0921, 0.2095, 0.8987], ["Ti", 0.3346, 0.1718, 0.6054], ["Ti", 0.7779, 0.7543, 0.0026], ["O", 0.3935, 0.3145, 0.2084], ["O", 0.3042, 0.225, 0.7744], ["O", 0.4771, 0.8649, 0.2374], ["O", 0.5346, 0.6488, 0.2208], ["Ti", 0.2037, 0.8062, 0.8048], ["Ti", 0.6224, 0.2384, 0.6191], ["O", 0.0132, 0.4076, 0.2253], ["O", 0.7011, 0.1236, 0.7585], ["O", 0.6724, 0.0878, 0.0697], ["Ti", 0.8972, 0.5055, 0.139], ["O", 0.8962, 0.6434, 0.0466], ["O", 0.0988, 0.8613, 0.509], ["O", 0.9366, 0.2776, 0.7183], ["O", 0.4106, 0.3823, 0.9654], ["O", 0.7753, 0.1506, 0.5513], ["Hf", 0.4576, 0.9254, 0.6476], ["O", 0.2197, 0.7774, 0.1728], ["Hf", 0.1566, 0.0329, 0.4787], ["Ti", 0.646, 0.9382, 0.1897], ["O", 0.0671, 0.9785, 0.1037], ["O", 0.1679, 0.942, 0.8991], ["Ti", 0.3883, 0.7161, 0.1665], ["O", 0.8068, 0.8818, 0.1364], ["O", 0.1747, 0.4604, 0.034], ["Hf", 0.937, 0.9693, 0.2299], ["O", 0.4309, 0.6128, 0.0233], ["O", 0.7332, 0.386, 0.596], ["O", 0.5557, 0.3227, 0.7441], ["O", 0.953, 0.2999, 0.4615], ["O", 0.4858, 0.1374, 0.9367], ["O", 0.3342, 0.54, 0.2062], ["O", 0.6606, 0.6259, 0.4453], ["Hf", 0.5038, 0.7525, 0.9021], ["Ti", 0.8595, 0.1777, 0.4115], ["Hf", 0.6978, 0.4446, 0.4178], ["O", 0.7904, 0.0742, 0.2791], ["O", 0.9377, 0.5458, 0.7115], ["O", 0.826, 0.3845, 0.0643], ["O", 0.3258, 0.1309, 0.4263], ["O", 0.3689, 0.831, 0.7814], ["O", 0.1934, 0.466, 0.7748], ["O", 0.0796, 0.4206, 0.5928], ["O", 0.4785, 0.9297, 0.4561], ["O", 0.578, 0.9024, 0.7951], ["O", 0.8771, 0.519, 0.4677], ["Hf", 0.4966, 0.4683, 0.1423], ["Hf", 0.1638, 0.7525, 0.3559], ["Hf", 0.2936, 0.5279, 0.9161], ["Ti", 0.0138, 0.0918, 0.9735], ["O", 0.6891, 0.8306, 0.3282], ["O", 0.9272, 0.1495, 0.101], ["O", 0.5418, 0.0785, 0.2585], ["O", 0.3427, 0.7193, 0.3618], ["O", 0.7706, 0.3001, 0.3185], ["O", 0.2329, 0.9389, 0.3391], ["Hf", 0.8174, 0.7066, 0.3797], ["Hf", 0.1301, 0.2932, 0.7387], ["O", 0.1082, 0.5943, 0.2727], ["O", 0.561, 0.2956, 0.479], ["Hf", 0.4774, 0.1768, 0.1185], ["O", 0.6599, 0.6648, 0.9349], ["Ti", 0.3985, 0.0046, 0.3303], ["Ti", 0.4461, 0.2681, 0.8511], ["O", 0.8105, 0.8592, 0.8848], ["O", 0.3891, 0.8285, 0.0252], ["O", 0.4942, 0.1116, 0.6365], ["O", 0.0963, 0.6223, 0.4953]]}, "structure_after_r2scan": {"lattice_angstrom": [[11.02, 0.366, 0.099], [0.366, 10.864, -0.218], [0.099, -0.218, 11.234]], "sites_fractional": [["Hf", 0.0232, 0.4699, 0.4211], ["Hf", 0.661, 0.9994, 0.894], ["O", 0.4857, 0.5004, 0.5225], ["O", 0.2491, 0.6083, 0.6503], ["Ti", 0.879, 0.105, 0.7012], ["O", 0.976, 0.8223, 0.2992], ["O", 0.4859, 0.5941, 0.767], ["Ti", 0.2036, 0.4417, 0.2336], ["O", 0.5977, 0.3214, 0.0985], ["O", 0.614, 0.866, 0.0313], ["Hf", 0.405, 0.3523, 0.4181], ["O", 0.9387, 0.0468, 0.8394], ["O", 0.3277, 0.0851, 0.141], ["Ti", 0.8799, 0.4229, 0.6434], ["Ti", 0.9935, 0.8036, 0.5848], ["Hf", 0.7614, 0.2464, 0.1561], ["O", 0.8444, 0.7986, 0.5239], ["O", 0.205, 0.692, 0.9138], ["O", 0.2877, 0.9927, 0.5978], ["O", 0.9005, 0.5669, 0.2945], ["Hf", 0.5233, 0.7522, 0.3715], ["O", 0.4845, 0.7449, 0.5569], ["O", 0.9936, 0.0738, 0.3721], ["O", 0.986, 0.9904, 0.61], ["O", 0.0561, 0.7619, 0.7338], ["O", 0.5392, 0.4354, 0.3173], ["O", 0.1536, 0.1845, 0.5932], ["O", 0.2272, 0.4142, 0.3954], ["Hf", 0.251, 0.9472, 0.0648], ["O", 0.3432, 0.3345, 0.5899], ["Ti", 0.0914, 0.5733, 0.6909], ["Ti", 0.4134, 0.6122, 0.6297], ["O", 0.0867, 0.2275, 0.9127], ["Ti", 0.3332, 0.1743, 0.5985], ["Ti", 0.7797, 0.7605, 0.9973], ["O", 0.3705, 0.3309, 0.2139], ["O", 0.2919, 0.2085, 0.7727], ["O", 0.4655, 0.873, 0.2232], ["O", 0.5344, 0.644, 0.2032], ["Ti", 0.1973, 0.812, 0.8124], ["Ti", 0.6279, 0.2246, 0.6286], ["O", 0.0519, 0.3827, 0.2513], ["O", 0.7177, 0.1077, 0.7626], ["O", 0.6609, 0.0914, 0.0667], ["Ti", 0.9489, 0.5062, 0.1369], ["O", 0.8936, 0.645, 0.0608], ["O", 0.1277, 0.8398, 0.4934], ["O", 0.9353, 0.2612, 0.7169], ["O", 0.3799, 0.3637, 0.9738], ["O", 0.7817, 0.1407, 0.5525], ["Hf", 0.4494, 0.9165, 0.6359], ["O", 0.2252, 0.7968, 0.1584], ["Hf", 0.1291, 0.0295, 0.4936], ["Ti", 0.6409, 0.9456, 0.1771], ["O", 0.0762, 0.9972, 0.1048], ["O", 0.1754, 0.9601, 0.9002], ["Ti", 0.3922, 0.7232, 0.1411], ["O", 0.8075, 0.8876, 0.1322], ["O", 0.1176, 0.4825, 0.0693], ["Hf", 0.9347, 0.9841, 0.2158], ["O", 0.4373, 0.6057, 0.0033], ["O", 0.7177, 0.3767, 0.6221], ["O", 0.5479, 0.3081, 0.7597], ["O", 0.9534, 0.3007, 0.4662], ["O", 0.4842, 0.1237, 0.9298], ["O", 0.3112, 0.553, 0.1552], ["O", 0.6694, 0.6318, 0.4091], ["Hf", 0.5119, 0.7304, 0.8847], ["Ti", 0.8551, 0.189, 0.4139], ["Hf", 0.6699, 0.449, 0.4533], ["O", 0.7878, 0.0968, 0.274], ["O", 0.9237, 0.5387, 0.7466], ["O", 0.8454, 0.3933, 0.1015], ["O", 0.3588, 0.1659, 0.4224], ["O", 0.3505, 0.8088, 0.7501], ["O", 0.1706, 0.4584, 0.8148], ["O", 0.0679, 0.4224, 0.6086], ["O", 0.4794, 0.9349, 0.4458], ["O", 0.5588, 0.8913, 0.7906], ["O", 0.8482, 0.5084, 0.5055], ["Hf", 0.488, 0.47, 0.1515], ["Hf", 0.1714, 0.7642, 0.327], ["Hf", 0.2545, 0.5218, 0.9665], ["Ti", 0.0218, 0.0952, 0.9646], ["O", 0.6808, 0.8397, 0.309], ["O", 0.9007, 0.1404, 0.0774], ["O", 0.5344, 0.0889, 0.2485], ["O", 0.3488, 0.7129, 0.3391], ["O", 0.7631, 0.3214, 0.3315], ["O", 0.2362, 0.9665, 0.3435], ["Hf", 0.8215, 0.7272, 0.3635], ["Hf", 0.121, 0.2925, 0.7488], ["O", 0.1279, 0.5927, 0.3065], ["O", 0.5723, 0.2729, 0.4866], ["Hf", 0.4723, 0.1828, 0.1076], ["O", 0.6756, 0.6632, 0.9242], ["Ti", 0.3959, 0.017, 0.3298], ["Ti", 0.4287, 0.2574, 0.847], ["O", 0.8008, 0.8723, 0.8867], ["O", 0.3896, 0.8308, 0.0039], ["O", 0.4928, 0.1024, 0.6418], ["O", 0.0374, 0.6355, 0.5364]]}, "run_times": ["r²SCAN and HSE06 on the channel's crystal in our DFT code (8 atoms): 44 s on 16 vCPUs (Intel Xeon).", "melt, quench and vibrations of the glass with PET-MAD, 6 runs (102 atoms): 2,140 to 2,190 s each on 4 vCPUs (AMD EPYC).", "r²SCAN relaxation of the glass in our DFT code, 6 runs (102 atoms): 198 to 529 s each on 16 vCPUs (AMD EPYC, Intel Xeon).", "levels of the glass in our DFT code, once with HSE06 and twice with dielectric-dependent PBE0, 6 runs (102 atoms): 435 to 1,007 s each on 16 vCPUs (AMD EPYC, Intel Xeon).", "melt and quench of the insulator on the channel with PET-MAD, 10 runs (230 atoms): 632 to 1,403 s each on 16 vCPUs (AMD EPYC, Intel Xeon).", "r²SCAN relaxation of the stack in our DFT code, 10 runs (230 atoms): 281 to 1,574 s each on 16 vCPUs (AMD EPYC, Intel Xeon)."]}